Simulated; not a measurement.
{"material": "Sr(111) on B-ended ScB₂(11−21) (aluminium diboride structure)", "family": "metal films on borides", "design": {"metal": "Sr(111)", "substrate": "ScB2(11-21):B"}, "interface": "Sr(111) on B-ended ScB₂(11−21) (aluminium diboride structure)", "metal_structure": "fcc", "model": "A clean film on a clean face, at 0 K. It is strained to a common cell with at least six of its atoms to a layer, and never to a smaller one or a multiple of that, even where the two lattices match, so it usually meets the face at many different sites. The work of adhesion is the work to part them, or twice the metal's surface energy if that is less. The contact angle follows from it by the Young–Dupré equation.", "method": "r²SCAN+rVV10 with PAW at 450 eV, in the DFT code. The learned potential PET-MAD searched for the face's reconstruction and the film's placing, and DFT relaxed the lowest that it found, with the ceramic's lower half held and the film's outer layers rigid. There is no dipole correction. Each material's crystal and surface energy, and an insulator's band edges, were calculated once beforehand, and aren't among this design's timed runs.", "check_against_measurements": {"summary": "The work of adhesion was compared with published wetting, mostly read at second hand (Samsonov 1973, Passerone 2006 and 2007, and others). Nearly all is of liquid drops, whose works were divided by 0.78, the median ratio of the liquids' measured tensions to the calculated surface energies. On 18 pairs, changes were 1.21 J/m² off, against 1.36 for predicting none. All 18 were calculated to wet fully, though 13 were measured at over 90°, perhaps on oxidised faces. Each value is then twice the metal's surface energy, whatever the substrate. With one disputed pair, Cu on TiB₂, the method is no better than predicting no change. The height is unchecked. Those pairs are all on TiB₂, ZrB₂ and HfB₂, so the other borides are unchecked, as are films of Sb, Bi and compounds.", "properties": {"work of adhesion": {"bar": "missed, with an error in a change of 1.21 J/m² where at most 0.45 was allowed, and 55% of signs right where 80% were needed", "least_change_taken_as_resolved": "1.3 J/m²"}}}, "warnings": ["This face's ending names its highest atoms, or an ionic crystal's highest cation, which needn't make up its whole outer plane."], "caution": "Some of these results are doubtful; see the notes after them.", "work_of_adhesion_J_per_m2": 0.86, "work_to_part_J_per_m2": 2.42, "work_to_part_before_sides_relax_J_per_m2": 3.11, "work_to_part_by_PET_MAD_J_per_m2": 2.26, "given_back_as_sides_relax_J_per_m2": {"film": 0.42, "ceramic": 0.27}, "contact_angle_degrees": 0, "metal_surface_energy_J_per_m2": 0.43, "ceramic_surface_energy_mean_of_both_faces_J_per_m2": 3.21, "first_layer_above_highest_ceramic_atom_angstrom": 1.76, "first_layer_to_nearest_ceramic_atom": {"Sr–B": {"least_angstrom": 2.66, "mean_angstrom": 2.81, "film_atoms": 8, "film_atoms_near_the_least": 8, "near_means_within_angstrom": 0.35}, "Sr–Sc": {"least_angstrom": 3.28, "mean_angstrom": 3.4, "film_atoms": 8, "film_atoms_near_the_least": 8, "near_means_within_angstrom": 0.35}}, "in_the_top_angstrom_of_a_cell_of_the_bare_face": "2 B and 1 Sc", "area_angstrom2": 125.7, "film_principal_strains": [0.037, -0.0492], "angle_as_laid_between_film_shortest_in_plane_bond_and_face_shortest_repeat_degrees": 7.3, "k_mesh": [3, 2, 1], "crystals": ["ScB₂ is indexed in P6/mmm, with a = 3.139 Å, c = 3.518 Å, as DFT relaxed it. It started from the Crystallography Open Database's entry 1510831, which PET-MAD relaxed first."], "structure_relaxed_by_PET_MAD": {"cell_angstrom": [[-6.294, 4.443, 0.0], [-9.407, -13.328, 0.0], [0.0, 0.0, 31.403]], "elements": ["B", "B", "B", "B", "B", "B", "B", "B", "B", "B", "B", "B", "Sc", "Sc", "Sc", "Sc", "Sc", "Sc", "B", "B", "B", "B", "B", "B", "B", "B", "B", "B", "B", "B", "Sc", "Sc", "Sc", "Sc", "Sc", "Sc", "B", "B", "B", "B", "B", "B", "B", "B", "B", "B", "B", "B", "Sc", "Sc", "Sc", "Sc", "Sc", "Sc", "B", "B", "B", "B", "B", "B", "B", "B", "B", "B", "B", "B", "Sc", "Sc", "Sc", "Sc", "Sc", "Sc", "B", "B", "B", "B", "B", "B", "B", "B", "B", "B", "B", "B", "Sc", "Sc", "Sc", "Sc", "Sc", "Sc", "B", "B", "B", "B", "B", "B", "B", "B", "B", "B", "B", "B", "Sc", "Sc", "Sc", "Sc", "Sc", "Sc", "Sr", "Sr", "Sr", "Sr", "Sr", "Sr", "Sr", "Sr", "Sr", "Sr", "Sr", "Sr", "Sr", "Sr", "Sr", "Sr", "Sr", "Sr", "Sr", "Sr", "Sr", "Sr", "Sr", "Sr", "Sr", "Sr", "Sr", "Sr", "Sr", "Sr", "Sr", "Sr"], "positions_angstrom": [[-7.48, -9.081, 13.309], [-9.053, -4.599, 13.328], [-4.37, -4.516, 13.18], [-5.935, -0.111, 13.162], [-1.228, -0.148, 13.179], [-12.23, -9.06, 13.181], [-9.713, -12.147, 13.162], [-11.333, -7.705, 13.177], [-6.532, -7.702, 13.332], [-8.07, -3.245, 13.305], [-3.391, -3.217, 13.177], [-4.991, 1.201, 13.177], [-9.903, -9.679, 12.648], [-11.47, -5.218, 12.704], [-6.752, -5.215, 12.698], [-8.317, -0.753, 12.647], [-3.605, -0.757, 12.62], [-5.207, 3.653, 12.622], [-8.595, -11.671, 11.951], [-10.188, -7.228, 11.974], [-5.476, -7.218, 12.006], [-7.045, -2.78, 11.974], [-2.305, -2.777, 11.934], [-3.894, 1.658, 11.936], [-7.567, -10.204, 11.979], [-9.156, -5.754, 12.006], [-4.429, -5.754, 11.977], [-6.002, -1.323, 11.952], [-1.286, -1.332, 11.937], [-12.277, -10.229, 11.937], [-12.579, -7.769, 11.158], [-7.843, -7.775, 11.235], [-9.423, -3.333, 11.235], [-4.72, -3.316, 11.159], [-6.293, 1.121, 11.146], [-1.584, 1.113, 11.146], [-12.814, -5.368, 10.517], [-8.101, -5.374, 10.524], [-9.679, -0.931, 10.504], [-4.964, -0.928, 10.486], [-6.541, 3.513, 10.485], [-11.233, -9.818, 10.492], [-14.911, -8.341, 10.488], [-10.194, -8.34, 10.504], [-11.774, -3.897, 10.527], [-7.063, -3.9, 10.516], [-8.635, 0.544, 10.492], [-3.923, 0.542, 10.485], [-8.881, -10.363, 9.784], [-10.462, -5.922, 9.795], [-5.75, -5.927, 9.796], [-7.33, -1.486, 9.783], [-2.613, -1.483, 9.77], [-4.192, 2.961, 9.77], [-13.878, -7.953, 9.064], [-9.163, -7.953, 9.064], [-10.742, -3.511, 9.064], [-6.027, -3.511, 9.064], [-7.607, 0.932, 9.064], [-2.892, 0.932, 9.064], [-12.833, -6.472, 9.064], [-8.118, -6.472, 9.064], [-9.697, -2.03, 9.064], [-4.982, -2.03, 9.064], [-6.562, 2.413, 9.064], [-11.253, -10.915, 9.064], [-11.502, -8.521, 8.363], [-6.787, -8.521, 8.363], [-8.367, -4.078, 8.363], [-3.652, -4.078, 8.363], [-5.231, 0.364, 8.363], [-0.516, 0.364, 8.363], [-10.201, -10.545, 7.606], [-11.78, -6.103, 7.606], [-7.066, -6.103, 7.606], [-8.645, -1.66, 7.606], [-3.93, -1.66, 7.606], [-5.509, 2.782, 7.606], [-9.159, -9.068, 7.607], [-10.738, -4.625, 7.607], [-6.024, -4.625, 7.607], [-7.603, -0.183, 7.607], [-2.888, -0.183, 7.607], [-13.874, -9.068, 7.607], [-7.844, -11.103, 6.86], [-9.423, -6.66, 6.86], [-4.708, -6.66, 6.86], [-6.288, -2.218, 6.86], [-1.573, -2.218, 6.86], [-3.152, 2.225, 6.86], [-12.754, -8.674, 6.289], [-8.04, -8.674, 6.289], [-9.619, -4.232, 6.289], [-4.904, -4.232, 6.289], [-6.483, 0.211, 6.289], [-1.768, 0.211, 6.289], [-11.776, -7.289, 6.289], [-7.061, -7.289, 6.289], [-8.641, -2.847, 6.289], [-3.926, -2.847, 6.289], [-5.505, 1.596, 6.289], [-10.197, -11.732, 6.289], [-10.416, -9.288, 5.5], [-11.995, -4.845, 5.5], [-7.28, -4.845, 5.5], [-8.86, -0.402, 5.5], [-4.145, -0.402, 5.5], [-5.724, 4.04, 5.5], [-11.847, 2.115, 14.692], [-7.345, 1.892, 14.686], [-14.078, -0.119, 15.96], [-10.358, -2.191, 14.737], [-15.542, -2.833, 14.739], [-12.464, -4.428, 15.99], [-18.371, -7.05, 14.691], [-13.784, -7.31, 14.691], [-7.287, -0.545, 18.66], [-9.238, 3.549, 18.7], [-9.784, -3.665, 19.171], [-11.484, 0.131, 18.953], [-11.933, -7.096, 18.967], [-14.052, -2.977, 19.185], [-14.344, -10.364, 18.717], [-16.14, -6.372, 18.658], [-9.226, 0.978, 22.401], [-4.903, 0.423, 22.401], [-11.577, -2.354, 22.401], [-7.254, -2.909, 22.401], [-13.929, -5.686, 22.401], [-9.606, -6.241, 22.401], [-16.281, -9.017, 22.401], [-11.958, -9.573, 22.401], [-11.324, 2.459, 25.903], [-7.001, 1.904, 25.903], [-13.675, -0.873, 25.903], [-9.352, -1.428, 25.903], [-16.027, -4.205, 25.903], [-11.704, -4.76, 25.903], [-18.379, -7.537, 25.903], [-14.056, -8.092, 25.903]]}, "structure_relaxed_by_DFT": {"cell_angstrom": [[-6.294, 4.443, 0.0], [-9.407, -13.328, 0.0], [0.0, 0.0, 31.403]], "elements": ["B", "B", "B", "B", "B", "B", "B", "B", "B", "B", "B", "B", "Sc", "Sc", "Sc", "Sc", "Sc", "Sc", "B", "B", "B", "B", "B", "B", "B", "B", "B", "B", "B", "B", "Sc", "Sc", "Sc", "Sc", "Sc", "Sc", "B", "B", "B", "B", "B", "B", "B", "B", "B", "B", "B", "B", "Sc", "Sc", "Sc", "Sc", "Sc", "Sc", "B", "B", "B", "B", "B", "B", "B", "B", "B", "B", "B", "B", "Sc", "Sc", "Sc", "Sc", "Sc", "Sc", "B", "B", "B", "B", "B", "B", "B", "B", "B", "B", "B", "B", "Sc", "Sc", "Sc", "Sc", "Sc", "Sc", "B", "B", "B", "B", "B", "B", "B", "B", "B", "B", "B", "B", "Sc", "Sc", "Sc", "Sc", "Sc", "Sc", "Sr", "Sr", "Sr", "Sr", "Sr", "Sr", "Sr", "Sr", "Sr", "Sr", "Sr", "Sr", "Sr", "Sr", "Sr", "Sr", "Sr", "Sr", "Sr", "Sr", "Sr", "Sr", "Sr", "Sr", "Sr", "Sr", "Sr", "Sr", "Sr", "Sr", "Sr", "Sr"], "positions_angstrom": [[-7.479, -9.065, 13.277], [-9.057, -4.594, 13.291], [-4.37, -4.511, 13.16], [-5.93, -0.103, 13.148], [-1.218, -0.144, 13.17], [-12.22, -9.048, 13.164], [-9.716, -12.151, 13.147], [-11.335, -7.701, 13.157], [-6.533, -7.698, 13.291], [-8.086, -3.245, 13.278], [-3.397, -3.226, 13.162], [-4.988, 1.195, 13.169], [-9.906, -9.673, 12.662], [-11.472, -5.211, 12.7], [-6.759, -5.216, 12.701], [-8.326, -0.754, 12.663], [-3.616, -0.751, 12.635], [-5.218, 3.658, 12.635], [-8.627, -11.653, 11.914], [-10.219, -7.213, 11.928], [-5.504, -7.2, 11.957], [-7.074, -2.764, 11.935], [-2.336, -2.762, 11.903], [-3.923, 1.677, 11.906], [-7.592, -10.179, 11.934], [-9.182, -5.73, 11.956], [-4.455, -5.725, 11.928], [-6.033, -1.296, 11.914], [-1.316, -1.308, 11.905], [-12.302, -10.201, 11.902], [-12.602, -7.759, 11.172], [-7.864, -7.767, 11.234], [-9.439, -3.316, 11.235], [-4.738, -3.298, 11.172], [-6.316, 1.136, 11.172], [-1.607, 1.128, 11.172], [-12.818, -5.367, 10.505], [-8.103, -5.37, 10.513], [-9.68, -0.925, 10.491], [-4.964, -0.921, 10.48], [-6.542, 3.52, 10.478], [-11.234, -9.81, 10.482], [-14.917, -8.342, 10.48], [-10.199, -8.34, 10.49], [-11.776, -3.894, 10.512], [-7.064, -3.895, 10.506], [-8.642, 0.543, 10.482], [-3.929, 0.542, 10.478], [-8.886, -10.365, 9.785], [-10.467, -5.921, 9.795], [-5.755, -5.924, 9.795], [-7.333, -1.484, 9.785], [-2.615, -1.482, 9.776], [-4.195, 2.96, 9.776], [-13.878, -7.953, 9.064], [-9.163, -7.953, 9.064], [-10.742, -3.511, 9.064], [-6.027, -3.511, 9.064], [-7.607, 0.932, 9.064], [-2.892, 0.932, 9.064], [-12.833, -6.472, 9.064], [-8.118, -6.472, 9.064], [-9.697, -2.03, 9.064], [-4.982, -2.03, 9.064], [-6.562, 2.413, 9.064], [-11.253, -10.915, 9.064], [-11.502, -8.521, 8.363], [-6.787, -8.521, 8.363], [-8.367, -4.078, 8.363], [-3.652, -4.078, 8.363], [-5.231, 0.364, 8.363], [-0.516, 0.364, 8.363], [-10.201, -10.545, 7.606], [-11.78, -6.103, 7.606], [-7.066, -6.103, 7.606], [-8.645, -1.66, 7.606], [-3.93, -1.66, 7.606], [-5.509, 2.782, 7.606], [-9.159, -9.068, 7.607], [-10.738, -4.625, 7.607], [-6.024, -4.625, 7.607], [-7.603, -0.183, 7.607], [-2.888, -0.183, 7.607], [-13.874, -9.068, 7.607], [-7.844, -11.103, 6.86], [-9.423, -6.66, 6.86], [-4.708, -6.66, 6.86], [-6.288, -2.218, 6.86], [-1.573, -2.218, 6.86], [-3.152, 2.225, 6.86], [-12.754, -8.674, 6.289], [-8.04, -8.674, 6.289], [-9.619, -4.232, 6.289], [-4.904, -4.232, 6.289], [-6.483, 0.211, 6.289], [-1.768, 0.211, 6.289], [-11.776, -7.289, 6.289], [-7.061, -7.289, 6.289], [-8.641, -2.847, 6.289], [-3.926, -2.847, 6.289], [-5.505, 1.596, 6.289], [-10.197, -11.732, 6.289], [-10.416, -9.288, 5.5], [-11.995, -4.845, 5.5], [-7.28, -4.845, 5.5], [-8.86, -0.402, 5.5], [-4.145, -0.402, 5.5], [-5.724, 4.04, 5.5], [-11.872, 2.113, 14.731], [-7.372, 1.896, 14.747], [-14.187, -0.054, 15.985], [-10.41, -2.182, 14.757], [-15.552, -2.793, 14.754], [-12.538, -4.381, 15.992], [-18.379, -7.019, 14.747], [-13.792, -7.291, 14.73], [-7.278, -0.529, 18.653], [-9.225, 3.545, 18.719], [-9.797, -3.658, 19.201], [-11.494, 0.142, 18.953], [-11.91, -7.094, 18.94], [-14.048, -2.975, 19.201], [-14.332, -10.375, 18.738], [-16.136, -6.395, 18.659], [-9.222, 0.982, 22.43], [-4.899, 0.426, 22.43], [-11.574, -2.35, 22.43], [-7.251, -2.905, 22.43], [-13.925, -5.682, 22.43], [-9.602, -6.237, 22.43], [-16.277, -9.014, 22.43], [-11.954, -9.569, 22.43], [-11.32, 2.463, 25.932], [-6.997, 1.907, 25.932], [-13.672, -0.869, 25.932], [-9.349, -1.425, 25.932], [-16.024, -4.201, 25.932], [-11.7, -4.756, 25.932], [-18.375, -7.533, 25.932], [-14.052, -8.088, 25.932]]}, "work_of_adhesion_is_capped": "The calculated work to part is larger than the metal's own work of cohesion, so the work of adhesion is the latter. The work to part is the interface's, and a margin of under about 0.1 J/m² doesn't settle which would break first.", "notes_on_the_results": {"warnings": ["The first layer's atoms have moved sideways against one another by 0.8 Å in rms, so that layer has turned or rearranged under the rest of the film, and the results are for that structure. In PET-MAD this placing takes 2.26 J/m² to part, against a median of 2.26 for all 16."]}, "run_times": ["search of a film's placings with PET-MAD (140 atoms): 146 s on 16 vCPUs (AMD EPYC).", "r²SCAN+rVV10 relaxation of a slab, 5 runs (32 to 140 atoms): 31 to 420 s each on 16 vCPUs (AMD EPYC, Intel Xeon)."]}